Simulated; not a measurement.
{"material": "amorphous Mg₀.₈Nb₀.₂O₁.₁₁N₀.₁₂ on monolayer MoTe₂", "family": "amorphous insulators on monolayer channels", "design": {"channel": "MoTe2", "host": "Mg", "guest": "Nb", "share": 0.2, "nitrogen": 0.1}, "what": "one cell of amorphous Mg₀.₈Nb₀.₂O₁.₁₁N₀.₁₂", "formula": "Mg44Nb11N7O61", "method": "Quenched from the melt with the learned potential PET-MAD, which also gave the vibrations, and relaxed with its cell in r²SCAN (our DFT code). The gap with vibrations is from one snapshot, so its difference from the gap at rest is noisy. A gap is at Γ. It passes over one filled level for every 20 anions, and up to as many empty ones that are spread over fewer than ten atoms. The optical permittivity is from r²SCAN in VASP.", "check_against_measurements": {"summary": "This method failed its check, against 20 barriers for holes by photoemission on MoS₂ and WS₂ of one or more layers. A change of insulator was 1.31 eV off (root mean square), where 0.5 was allowed and predicting no change gives 1.28. The values were 1.0 eV off, and the worst, one each of TiO₂ and ZnO, 2.5 eV. Three changes of channel on silica were 0.95 eV off, against 0.57. Six conduction edges by internal photoemission were from 0.4 eV too low to 1.4 eV too high. These figures are from before hydrogen was tethered to the anions in the melt. The channel's gap, which the barrier for electrons subtracts, is unchecked, as are the density, the permittivity and the bonds.", "properties": {}}, "caveats": ["By our own rule, a cell is partly crystallised if its cations' strongest Bragg peak is over half a perfect crystal's. Glassy ones have 0.15 to 0.4 of it, and some lie between.", "The hybrid's gaps of these glasses can miss those of real films by about 2 eV either way. Silica's is 9.9 eV against a measured 8.9 (Afanas'ev and Stesmans, 2000)."], "quench_ps": 15.3, "partly_crystallised": false, "density_g_cm3": 3.601, "optical_permittivity_zz": 3.543, "gap_ev": {"r2scan": 3.796, "hse06": 4.748, "dielectric_dependent_pbe0": 5.773, "dielectric_dependent_pbe0_with_vibrations": 5.467}, "cations": {"Mg": {"anions_around": 4.795, "median_bond_angstrom": 2.05}, "Nb": {"anions_around": 5.455, "median_bond_angstrom": 1.984}}, "largest_force_left_ev_angstrom": 0.016, "structure_from_learned_potential": {"lattice_angstrom": [[11.354, 0.0, 0.0], [0.0, 11.354, 0.0], [0.0, 0.0, 11.354]], "sites_fractional": [["Nb", 0.5938, 0.6638, 0.7001], ["O", 0.0703, 0.0944, 0.5641], ["N", 0.545, 0.7283, 0.2989], ["O", 0.1507, 0.542, 0.1432], ["O", 0.7978, 0.6522, 0.2575], ["O", 0.8519, 0.8872, 0.8698], ["O", 0.0922, 0.8744, 0.1031], ["Mg", 0.0681, 0.9304, 0.6262], ["O", 0.4111, 0.8397, 0.481], ["Nb", 0.1431, 0.8788, 0.324], ["O", 0.7301, 0.1151, 0.7658], ["N", 0.7913, 0.9266, 0.1309], ["O", 0.1456, 0.4276, 0.6675], ["O", 0.3403, 0.721, 0.6885], ["Mg", 0.8332, 0.5022, 0.1896], ["O", 0.2256, 0.5744, 0.8629], ["Mg", 0.1132, 0.1868, 0.9388], ["Mg", 0.5024, 0.7588, 0.934], ["Nb", 0.4105, 0.278, 0.0593], ["Mg", 0.0556, 0.3442, 0.3821], ["O", 0.7505, 0.6561, 0.7384], ["Mg", 0.7681, 0.4749, 0.7105], ["Mg", 0.2973, 0.4209, 0.5708], ["Mg", 0.0841, 0.2491, 0.663], ["Mg", 0.7286, 0.1216, 0.352], ["Nb", 0.8667, 0.2501, 0.1524], ["Mg", 0.6466, 0.5187, 0.9596], ["Nb", 0.2108, 0.5572, 0.3049], ["O", 0.3044, 0.5685, 0.4713], ["Mg", 0.2695, 0.7291, 0.5235], ["Mg", 0.0355, 0.8817, 0.9098], ["Mg", 0.4061, 0.2267, 0.7572], ["Nb", 0.2305, 0.1002, 0.4878], ["O", 0.2213, 0.2021, 0.7958], ["Mg", 0.8731, 0.0844, 0.8646], ["Nb", 0.564, 0.8397, 0.4195], ["Mg", 0.5224, 0.0989, 0.4989], ["O", 0.7442, 0.8152, 0.4326], ["O", 0.907, 0.4004, 0.0718], ["O", 0.7494, 0.3424, 0.5962], ["Mg", 0.673, 0.2438, 0.871], ["O", 0.9736, 0.3463, 0.5336], ["Mg", 0.3713, 0.5628, 0.7737], ["N", 0.9801, 0.8687, 0.3461], ["Nb", 0.5812, 0.3503, 0.5461], ["O", 0.4407, 0.0355, 0.7813], ["Mg", 0.4721, 0.5635, 0.406], ["N", 0.2049, 0.7217, 0.316], ["O", 0.0251, 0.7147, 0.8597], ["O", 0.6175, 0.2385, 0.4206], ["Mg", 0.1741, 0.1732, 0.2058], ["Mg", 0.2639, 0.0295, 0.7881], ["O", 0.1349, 0.07, 0.336], ["Mg", 0.4413, 0.0408, 0.2535], ["Mg", 0.8926, 0.7542, 0.7583], ["O", 0.8872, 0.3637, 0.2942], ["O", 0.2222, 0.2653, 0.5094], ["O", 0.7055, 0.2162, 0.2046], ["O", 0.0334, 0.2133, 0.1147], ["Mg", 0.3486, 0.3053, 0.3471], ["O", 0.8216, 0.0881, 0.4964], ["O", 0.9132, 0.8545, 0.6185], ["Mg", 0.8282, 0.1939, 0.6388], ["Mg", 0.8227, 0.4081, 0.4524], ["O", 0.9468, 0.2207, 0.772], ["O", 0.3703, 0.1321, 0.384], ["O", 0.7381, 0.4034, 0.8649], ["Nb", 0.2591, 0.8799, 0.0698], ["Mg", 0.426, 0.8897, 0.654], ["Mg", 0.6674, 0.0782, 0.0943], ["Nb", 0.7372, 0.8548, 0.9922], ["O", 0.5806, 0.6845, 0.5326], ["O", 0.318, 0.036, 0.6055], ["O", 0.6584, 0.7011, 0.0138], ["O", 0.0133, 0.0451, 0.9562], ["Mg", 0.9624, 0.0022, 0.1217], ["O", 0.4553, 0.3228, 0.2105], ["O", 0.3708, 0.5536, 0.2509], ["Mg", 0.7719, 0.9362, 0.556], ["O", 0.439, 0.3946, 0.4633], ["Mg", 0.0915, 0.3862, 0.1014], ["O", 0.5921, 0.4924, 0.651], ["O", 0.7971, 0.1861, 0.001], ["Mg", 0.6172, 0.3606, 0.2613], ["O", 0.0873, 0.6708, 0.5969], ["O", 0.1795, 0.897, 0.4889], ["O", 0.5205, 0.2223, 0.628], ["Mg", 0.9087, 0.3518, 0.8876], ["O", 0.1491, 0.9011, 0.7718], ["Mg", 0.4604, 0.0485, 0.9509], ["O", 0.5833, 0.9991, 0.3475], ["O", 0.8978, 0.1138, 0.259], ["Mg", 0.6416, 0.6429, 0.178], ["N", 0.6119, 0.9517, 0.9555], ["O", 0.3578, 0.4193, 0.9939], ["Mg", 0.2863, 0.5746, 0.0317], ["O", 0.9405, 0.5015, 0.7436], ["O", 0.6545, 0.4726, 0.3991], ["N", 0.3563, 0.7421, 0.0439], ["O", 0.4933, 0.1119, 0.1087], ["O", 0.6646, 0.4784, 0.1311], ["O", 0.5221, 0.5997, 0.8486], ["O", 0.2954, 0.9944, 0.9595], ["O", 0.8696, 0.5771, 0.5129], ["Mg", 0.9673, 0.0545, 0.4101], ["Mg", 0.2313, 0.3864, 0.832], ["Mg", 0.0558, 0.5493, 0.8762], ["Mg", 0.9492, 0.7435, 0.4888], ["O", 0.3682, 0.3984, 0.7262], ["Mg", 0.8241, 0.8212, 0.2729], ["O", 0.1885, 0.3349, 0.2716], ["N", 0.308, 0.9248, 0.2207], ["Mg", 0.7242, 0.6344, 0.4225], ["O", 0.5542, 0.8131, 0.7636], ["O", 0.0856, 0.5097, 0.4151], ["Nb", 0.0235, 0.5115, 0.5926], ["Mg", 0.6086, 0.9931, 0.7623], ["Mg", 0.3814, 0.7372, 0.2295], ["O", 0.5968, 0.9585, 0.5839], ["O", 0.5019, 0.2345, 0.9158], ["Mg", 0.1821, 0.727, 0.7699], ["O", 0.084, 0.3779, 0.9263], ["O", 0.2631, 0.2071, 0.0632]]}, "structure_after_r2scan": {"lattice_angstrom": [[11.506, -0.049, -0.0], [-0.049, 11.168, 0.14], [-0.0, 0.14, 11.363]], "sites_fractional": [["Nb", 0.5949, 0.6669, 0.7022], ["O", 0.0706, 0.086, 0.5611], ["N", 0.5437, 0.7259, 0.3022], ["O", 0.1552, 0.5389, 0.1243], ["O", 0.7945, 0.6534, 0.2574], ["O", 0.8514, 0.8708, 0.8684], ["O", 0.0951, 0.8975, 0.1288], ["Mg", 0.072, 0.9155, 0.623], ["O", 0.4132, 0.8427, 0.482], ["Nb", 0.1276, 0.8807, 0.3119], ["O", 0.7312, 0.1166, 0.7624], ["N", 0.7965, 0.9253, 0.1246], ["O", 0.1409, 0.4259, 0.6569], ["O", 0.334, 0.7148, 0.6859], ["Mg", 0.8319, 0.5037, 0.1866], ["O", 0.2427, 0.5647, 0.8804], ["Mg", 0.0846, 0.1932, 0.9131], ["Mg", 0.5031, 0.7643, 0.9325], ["Nb", 0.4285, 0.2846, 0.0638], ["Mg", 0.0743, 0.3331, 0.3963], ["O", 0.7489, 0.6556, 0.7377], ["Mg", 0.757, 0.4734, 0.714], ["Mg", 0.2929, 0.4212, 0.5665], ["Mg", 0.0837, 0.2427, 0.6539], ["Mg", 0.7323, 0.1229, 0.3544], ["Nb", 0.866, 0.2514, 0.1532], ["Mg", 0.6177, 0.5, 0.9686], ["Nb", 0.2045, 0.5623, 0.2968], ["O", 0.2997, 0.5714, 0.4558], ["Mg", 0.2707, 0.7318, 0.5201], ["Mg", 0.0288, 0.8763, 0.8992], ["Mg", 0.4044, 0.2284, 0.7579], ["Nb", 0.2304, 0.0852, 0.4859], ["O", 0.21, 0.202, 0.7872], ["Mg", 0.8678, 0.0833, 0.8619], ["Nb", 0.564, 0.84, 0.42], ["Mg", 0.5279, 0.102, 0.498], ["O", 0.7441, 0.8172, 0.433], ["O", 0.914, 0.4036, 0.0731], ["O", 0.7446, 0.346, 0.5979], ["Mg", 0.6758, 0.2409, 0.8722], ["O", 0.9686, 0.3393, 0.532], ["Mg", 0.3759, 0.5588, 0.7773], ["N", 0.9748, 0.8665, 0.3562], ["Nb", 0.5785, 0.3556, 0.5455], ["O", 0.4355, 0.0333, 0.7816], ["Mg", 0.4657, 0.5583, 0.3888], ["N", 0.201, 0.7275, 0.2961], ["O", 0.0315, 0.7016, 0.8748], ["O", 0.6232, 0.2402, 0.4234], ["Mg", 0.1805, 0.1652, 0.1919], ["Mg", 0.258, 0.0289, 0.7922], ["O", 0.1356, 0.0677, 0.3306], ["Mg", 0.4483, 0.0544, 0.2565], ["Mg", 0.8998, 0.7317, 0.7629], ["O", 0.8698, 0.3605, 0.2919], ["O", 0.2142, 0.2614, 0.4993], ["O", 0.7057, 0.2121, 0.2016], ["O", 0.0331, 0.2008, 0.1067], ["Mg", 0.342, 0.3004, 0.3515], ["O", 0.8238, 0.0885, 0.4992], ["O", 0.9125, 0.8488, 0.6255], ["Mg", 0.8313, 0.1994, 0.6369], ["Mg", 0.8221, 0.4037, 0.4512], ["O", 0.9505, 0.2251, 0.7764], ["O", 0.3731, 0.1268, 0.395], ["O", 0.7333, 0.4048, 0.8713], ["Nb", 0.2615, 0.8918, 0.0729], ["Mg", 0.4209, 0.8877, 0.657], ["Mg", 0.6712, 0.0744, 0.095], ["Nb", 0.7357, 0.8526, 0.9907], ["O", 0.584, 0.6908, 0.5368], ["O", 0.3054, 0.0255, 0.6134], ["O", 0.6501, 0.7021, 0.0184], ["O", 0.0096, 0.0375, 0.9431], ["Mg", 0.9611, 0.0166, 0.1107], ["O", 0.4577, 0.3091, 0.2248], ["O", 0.3649, 0.5583, 0.2357], ["Mg", 0.7719, 0.9345, 0.5632], ["O", 0.4335, 0.3941, 0.4637], ["Mg", 0.107, 0.3685, 0.1023], ["O", 0.5849, 0.4914, 0.6553], ["O", 0.8005, 0.1804, 0.0028], ["Mg", 0.6207, 0.3536, 0.2674], ["O", 0.0781, 0.6707, 0.597], ["O", 0.1829, 0.894, 0.4801], ["O", 0.515, 0.223, 0.6257], ["Mg", 0.9104, 0.3735, 0.8825], ["O", 0.1498, 0.8914, 0.7735], ["Mg", 0.4631, 0.0525, 0.9492], ["O", 0.5874, 0.0018, 0.345], ["O", 0.8973, 0.1138, 0.2615], ["Mg", 0.6404, 0.6398, 0.1808], ["N", 0.6147, 0.9555, 0.9528], ["O", 0.4455, 0.4451, 0.0145], ["Mg", 0.323, 0.5694, 0.048], ["O", 0.9291, 0.5005, 0.7353], ["O", 0.6438, 0.4753, 0.4025], ["N", 0.3567, 0.7549, 0.0408], ["O", 0.4993, 0.118, 0.1053], ["O", 0.6669, 0.4733, 0.1382], ["O", 0.5216, 0.6036, 0.8478], ["O", 0.2924, 0.0166, 0.9666], ["O", 0.8667, 0.574, 0.5052], ["Mg", 0.9662, 0.0551, 0.413], ["Mg", 0.2127, 0.389, 0.8153], ["Mg", 0.0902, 0.5617, 0.957], ["Mg", 0.9342, 0.7438, 0.4916], ["O", 0.3589, 0.3977, 0.7248], ["Mg", 0.8232, 0.8241, 0.2721], ["O", 0.1859, 0.3279, 0.2667], ["N", 0.3209, 0.9374, 0.2153], ["Mg", 0.7199, 0.6341, 0.4215], ["O", 0.5507, 0.8164, 0.7624], ["O", 0.0849, 0.5079, 0.405], ["Nb", 0.0134, 0.5111, 0.5939], ["Mg", 0.6042, 0.9974, 0.7591], ["Mg", 0.3834, 0.748, 0.2282], ["O", 0.5982, 0.9607, 0.5827], ["O", 0.5039, 0.2337, 0.9105], ["Mg", 0.1841, 0.7144, 0.7775], ["O", 0.0825, 0.3813, 0.9266], ["O", 0.2705, 0.2532, 0.0599]]}, "run_times": ["r²SCAN and HSE06 on the channel in our DFT code, 2 runs (3 to 12 atoms): 17 to 235 s each on 16 vCPUs (AMD EPYC, Intel Xeon).", "melt, quench and vibrations of the glass with PET-MAD, 6 runs (123 atoms): 2,647 to 3,826 s each on 4 vCPUs (AMD EPYC).", "r²SCAN relaxation of the glass in our DFT code, 6 runs (123 atoms): 185 to 620 s each on 16 vCPUs (AMD EPYC).", "levels of the glass in our DFT code, once with HSE06 and twice with dielectric-dependent PBE0, 6 runs (123 atoms): 442 to 707 s each on 16 vCPUs (AMD EPYC, Intel Xeon).", "melt and quench of the film with PET-MAD, 16 runs (180 atoms): 2,513 to 4,135 s each on 4 vCPUs (AMD EPYC).", "relaxation of the sheet on the film with PET-MAD and D3, 16 runs (216 atoms): 531 to 1,102 s each on 4 vCPUs (AMD EPYC).", "r²SCAN+rVV10 relaxation of the stack in our DFT code, 16 runs (216 atoms): 117 to 343 s each on 16 vCPUs (AMD EPYC, Intel Xeon)."]}